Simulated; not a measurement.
{"material": "amorphous Si₄₁Al₃₈Ca₂₁ oxynitride with 50% N", "nominal_atomic_percent": {"Al": 16.67, "Ca": 9.21, "N": 28.07, "O": 28.07, "Si": 17.98}, "how_its_cells_were_made": "The learned potential PET-MAD-S 1.6 cooled 6 melts of about 102 atoms (starting temperature 3600 to 4200 K) at 80 to 93 K/ps, with its pressure corrected to DFT's, to 45% of their starting temperature, and then to 300 K in a few ps. VASP, in r²SCAN+rVV10 without spin, then relaxed each glass's atoms and volume at 0 K. Springs kept the hot anions from pairing. So fast a quench leaves more disorder than a real glass has, and the composition may really crystallise or unmix.", "cell": "Number 5 of 6. One cell's values scatter about the glass's.", "atoms_in_the_cell": {"Al": 16, "Ca": 10, "N": 28, "O": 28, "Si": 18}, "structure": {"method": "A learned potential's quench, last relaxed in r²SCAN+rVV10 by our DFT code.", "cubic_cell_side_angstrom": 10.527, "positions_angstrom": {"Al": [[8.47, 4.05, 5.34], [5.86, 5.66, 9.32], [5.35, 1.02, 3.11], [8.11, 0.95, 6.8], [5.42, 9.82, 5.44], [8.26, 5.15, 0.26], [3.31, 8.86, 3.66], [1.13, 3.59, 4.2], [0.23, 0.61, 4.95], [3.91, 4.17, 4.52], [6.57, 3.86, 3.01], [6.86, 2.83, 8.27], [8.35, 6.23, 8.32], [1.71, 3.91, 1.47], [0.12, 1.57, 2.04], [2.65, 8.62, 8.98]], "Ca": [[3.41, 1.84, 6.38], [3.05, 6.56, 6.71], [7.48, 1.84, 0.62], [0.61, 7.09, 0.35], [6.07, 6.35, 5.18], [8.52, 8.8, 5.53], [3.68, 6.1, 2.31], [5.04, 0.09, 8.75], [1.3, 0.86, 8.93], [0.95, 4.64, 8.55]], "N": [[1.03, 1.72, 3.71], [6.91, 9.02, 8.84], [7.65, 1.22, 8.83], [6.45, 10.07, 3.7], [3.03, 10.26, 2.51], [10.0, 7.06, 4.51], [6.11, 0.73, 6.29], [6.55, 6.37, 7.68], [6.79, 2.09, 3.83], [10.0, 8.45, 2.4], [10.49, 3.26, 1.44], [6.32, 8.87, 1.14], [8.9, 0.65, 2.26], [8.89, 0.58, 5.08], [8.76, 9.4, 10.49], [9.36, 10.12, 7.65], [2.68, 2.34, 1.77], [7.81, 3.87, 1.66], [0.95, 9.51, 4.7], [4.08, 5.0, 8.51], [0.67, 0.1, 0.99], [2.08, 5.17, 0.25], [9.44, 5.84, 1.89], [3.61, 9.46, 5.37], [7.46, 6.67, 10.14], [7.67, 2.83, 6.51], [3.27, 0.54, 10.33], [9.52, 7.42, 7.37]], "O": [[9.79, 3.87, 4.05], [1.02, 5.64, 6.46], [2.45, 3.51, 5.33], [4.89, 7.98, 3.32], [6.94, 4.14, 9.45], [5.08, 2.43, 8.13], [2.84, 10.09, 7.83], [3.99, 5.87, 4.89], [6.3, 8.48, 6.19], [1.32, 0.74, 6.38], [1.91, 4.66, 3.06], [4.65, 6.28, 0.07], [1.31, 8.44, 6.88], [2.07, 7.63, 3.23], [3.94, 1.55, 4.06], [4.48, 8.21, 8.2], [0.75, 8.96, 9.19], [2.45, 2.79, 8.4], [4.88, 4.24, 2.99], [4.3, 3.15, 10.39], [5.11, 3.34, 5.6], [5.34, 1.45, 1.43], [7.53, 7.59, 3.41], [2.32, 6.87, 8.93], [7.33, 4.8, 4.29], [9.0, 5.23, 6.48], [2.58, 8.58, 0.31], [9.48, 5.23, 9.39]], "Si": [[6.29, 8.61, 2.72], [3.88, 1.83, 0.7], [6.3, 2.27, 5.55], [0.63, 8.21, 3.74], [2.61, 1.3, 3.1], [3.29, 5.82, 9.81], [8.25, 10.14, 8.99], [2.39, 10.09, 0.92], [9.08, 7.07, 2.97], [9.69, 9.84, 1.36], [10.46, 8.75, 7.82], [6.04, 7.97, 7.78], [3.92, 3.37, 8.83], [9.38, 4.18, 2.32], [2.11, 9.74, 6.18], [10.16, 6.36, 6.14], [7.92, 0.71, 3.69], [7.28, 8.32, 10.46]]}}, "density": {"method": "The volume that VASP's r²SCAN+rVV10 gave after the learned potential's quench.", "known_error": "It was 4% from the measured density (root mean square) in 45 oxide glasses and dense films.", "g_per_cm3": 3.1}, "thermal_conductivity": {"method": "Calculated by the harmonic theory of Allen and Feldman, in r²SCAN+rVV10 without spin, by our plane-wave PAW DFT code. That relaxed the cell's atoms again at its volume, to 0.003 eV/Å, and found its force constants by perturbation theory, at 500 eV and Γ. They were interpolated to 4×4×4 wavevectors, with the long-ranged forces of the Born charges. A mode's diffusivity sums its couplings to the others by the heat flux, and we gave that sum's delta function a Gaussian's standard deviation of 1.5 meV, which is four spacings of the lower half of the modes. The modes have Bose–Einstein statistics, and the structure is frozen at every temperature. Anharmonicity, the long free paths of sound waves, any electrons' heat and a film's interfaces are left out.", "known_error": "It usually reads low, and it failed its check on films. For about 55 bulk oxide glasses at room temperature, it gave a median 0.8 of the measured value, and 0.65 to 1.1 for eight in ten. About a quarter of those were measured as diffusivities, which we multiplied by our own heat capacities. For 19 oxide and nitride films the median was 0.8 too, but that range was 0.5 to 1.6, and it predicted the changes between one laboratory's films no better than assuming none. In–Zn and In–Ga–Zn oxides read 0.45 to 0.75, and no oxide of Hf or Zr could be checked. Other temperatures are nearly unchecked, and the cold values can be much lower still, as Si₃N₄'s was at 100 K.", "at_300_k_w_per_m_k": 1.15, "along_x_y_and_z_at_300_k_w_per_m_k": [1.24, 1.11, 1.1], "by_temperature_w_per_m_k": {"100 K": 0.48, "150 K": 0.732, "200 K": 0.916, "250 K": 1.05, "300 K": 1.15, "400 K": 1.27, "500 K": 1.35, "600 K": 1.4}}, "dielectric_response": {"method": "Perturbation theory in r²SCAN+rVV10 by our DFT code, on a shifted 2×2×2 mesh, with the ions' part from the harmonic modes at Γ. One soft mode can dominate that part in a cell.", "known_error": "These weren't themselves checked against measurements. In 356 oxide cells both constants were a median 2% above those of a method in VASP, whose static constant erred by about 25% against measured oxides. That one was 1.6 to 1.8 times too high for five of nine films with much La or Zr, and only 0.4 to 0.6 of the four highest measured constants, those of Nb₂O₅, SrTa₂O₆, LaLuO₃ and a bismuth borate.", "electronic_dielectric_constant": 3.54, "static_dielectric_constant": 10.8, "mean_born_charges_e": {"Al": 2.73, "Ca": 2.44, "N": -2.36, "O": -2.02, "Si": 3.04}}, "run_times": ["r²SCAN+rVV10 relaxation, perturbation theory with a field and Allen–Feldman sums in our DFT code (100 atoms): 381 s on 16 vCPUs (AMD EPYC)."]}